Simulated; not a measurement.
{"formula": "AgCrZrS4", "space_group": "P2/m", "property": "magnetic ground state among collinear orders", "method": {"name": "r²SCAN", "program": "dft", "known_error": "On insulators without a U in our tests, it told rightly whether a magnet has a net moment or is an antiferromagnet in 124 of 135, missed measured ordered moments by 0.4 μB on average, and gave an order to 9 of 22 that really have none. Its competing phases and elements may have used any of our builds. Put on one zero, their energies agreed within 0.13 meV per atom in nine of ten, but about one magnetic run in fifty ended in another state."}, "notes": ["The moments are spins alone, and a site's is that within a sphere whose radius is about 0.4 of its atom's shortest bond.", "A label such as S3 counts that element's sites, in the structure's order."], "caution": "Some of these results are doubtful; see the notes after them.", "structure": {"cell": {"a": 6.148, "b": 3.624, "c": 12.825, "beta": 87.83}, "sites": [["Ag", "1a", 0, 0, 0], ["Ag", "1h", 0.5, 0.5, 0.5], ["Cr", "2m", 0.0293, 0, 0.7457], ["Zr", "2n", 0.5124, 0.5, 0.7536], ["S", "2m", 0.2932, 0, 0.3596], ["S", "2m", 0.3368, 0, 0.8664], ["S", "2n", 0.1329, 0.5, 0.1473], ["S", "2n", 0.1836, 0.5, 0.6392]], "relaxed_in": "r²SCAN", "starting_structure": "a calculated one from the Materials Project"}, "values": {"magnetic_order": "antiferromagnetic", "kind_of_order_is_decided_in_this_method": true, "net_moment_μB_per_formula_unit": 0.0, "site_moments_μB": {"Cr": [2.76, -2.76], "S3": [0.04, -0.04]}, "list_of_orders": [{"order": "the ground state's order (spins opposed in none of the Cr–Cr pairs at 3.62 Å, all at 6.15 Å, all at 6.33 Å and all at 6.52 Å)", "energy_meV_per_magnetic_atom": -6.7}, {"order": "spins opposed in none of the Cr–Cr pairs at 3.62 Å, all at 6.15 Å, all at 6.33 Å and none at 6.52 Å", "energy_meV_per_magnetic_atom": -6.4}, {"order": "spins opposed in none of the Cr–Cr pairs at 3.62 Å, all at 6.15 Å, none at 6.33 Å and all at 6.52 Å", "energy_meV_per_magnetic_atom": -6.3}, {"order": "spins opposed in none of the Cr–Cr pairs at 3.62 Å, all at 6.15 Å, none at 6.33 Å and none at 6.52 Å", "energy_meV_per_magnetic_atom": -5.8}, {"order": "parallel spins", "energy_meV_per_magnetic_atom": 0}, {"order": "spins opposed in all of the Cr–Cr pairs at 3.62 Å, none at 6.15 Å, none at 6.33 Å and all at 6.52 Å", "energy_meV_per_magnetic_atom": 13.3}]}, "ground_state": {"method": "r²SCAN", "program": "dft", "energy_above_hull_meV_per_atom": 33}, "notes_on_the_results": {"notes": ["By their coarse meshes of k-points, the list's energies can be several meV off.", "Another structure of this formula, one from the Materials Project in space group Imma, lies 27 meV per atom below the crystal.", "Spins are parallel out to 3.62 Å, and opposed in all of the Cr–Cr pairs at 6.15 Å and in all at 6.33 Å. The spins form alternating (102) layers, 4.5 Å apart.", "This is the lowest state found from 17 collinear starts. The list's distances and energies, per Cr, are from rougher runs with fewer k-points, on the structure relaxed from parallel spins. With the full k-points, and relaxed only where that promised a gain, this state lies 6.7 meV per Cr below parallel spins. Relaxing this order promised next to no gain, so its structure is the one to which the parallel start relaxed. The list leaves out further states, from −1.3 up.", "Without a U, the gap in r²SCAN of a compound with moments on an open d shell can be several times too narrow."]}}